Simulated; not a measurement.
{"material": "amorphous P₁₃Te₇₆Se₁₁", "family": "selector and phase-change alloys", "design": {"base": "Te", "second": "Se", "second_percent": 11, "third": "P", "third_percent": 13, "fourth": null, "fourth_percent": 0}, "nominal_atomic_percent": {"P": 13.0, "Se": 11.0, "Te": 76.0}, "method": "One cell of this glass, which learned potentials quenched from the melt and DFT then relaxed. One cell's values scatter about the glass's. The melts were cooled under a load, which was chosen to bring six trial glasses near their measured densities. So fast a quench leaves more disorder than a real glass has, and the composition may really crystallise or unmix. VASP then calculated the cells in r²SCAN+rVV10 at one k-point, without spin. A cell counts as relaxed if no force is over 0.15 eV/Å. A learned potential proposes how the ions follow a strain or a field, and directions in which it slides are pinned. That can leave one cell's modulus a fifth too high. The moduli are Voigt's averages, an upper bound. Neighbours are counted within 0.4 Å of the sum of their covalent radii but not across four-membered rings, and their means are over the atoms. The mean bond length averages each kind of bond's median. The formation energy is from the elements' crystals and molecules, whose runs had their own cutoff and k-meshes, with no correction. The electrons' responses are plain r²SCAN's. The spectrum is of independent electrons on a finer mesh, with the empty bands raised by HSE06's shift. Tauc's line is fitted where α is 100,000 to 400,000 per cm. The index is at 1550 nm, from that spectrum alone. The index leaves out the defects' absorption, below the Tauc gap or under 0.25 eV in r²SCAN. A nearly gapless cell's index can be a fifth from the others'.", "check_against_measurements": {"summary": "Against measurements on chalcogenide films and glasses, this method's mean error, and its root-mean-square error in a change, were: density 3% low and 4% (32 cases, and 1 with no value); Young's modulus 14% low and 20% (32 cases); index 7% high and 11% (18 cases); dielectric constant κ 4% high and 24% (8 cases, and 2 with no value); Tauc gap 22% low and 29% (27 cases). Over amorphous materials of all sorts, they were 1% high and 2% for 50 bond lengths, and 1% high and 13% for 53 coordination numbers. Between like materials the Tauc gap did no better than predicting no change. There were too few cases to judge dielectric constant κ. No formation energy or thermal conductivity was compared.", "properties": {"density": {"bar": "met", "least_change_taken_as_resolved": "10%"}, "Young's modulus": {"bar": "missed, with an error in a change of 20%, against a bar of 13% and 44% for predicting no change", "least_change_taken_as_resolved": "22%"}, "refractive index": {"bar": "missed, with an error in a change of 11%, against a bar of 3.5% and 22% for predicting no change", "least_change_taken_as_resolved": "13%"}, "mean bond length": {"bar": "missed, with an error in a change of 2.7% among films, against a bar of 2% and 22% for predicting no change", "least_change_taken_as_resolved": "4%"}, "mean coordination number": {"bar": "missed, with an error in a change of 13% (15% among films), against a bar of 10% and 69% for predicting no change", "least_change_taken_as_resolved": "17%"}}, "failed": {"Tauc gap, between like materials": "an error in a change of 29%, against a bar of 9% and 24% for predicting no change"}}, "atoms_in_the_cell": {"P": 14, "Se": 11, "Te": 78}, "density_g_per_cm3": 5.42, "youngs_modulus_gpa": 23.468, "mean_coordination": 2.35, "mean_bond_length_angstrom": 2.72, "formation_energy_ev_per_atom": 0.119, "refractive_index": 5.028, "tauc_gap_ev": 0.477, "bulk_modulus_gpa": 17.859, "shear_modulus_gpa": 9.16, "hse06_gap_between_levels_at_gamma_ev": 0.408, "failures": ["It gave no response to a field. Its gap in r²SCAN is under 0.25 eV, which is too narrow for a finite field."], "structure_from_the_learned_potential": {"cubic_cell_side_angstrom": 14.917, "positions_angstrom": {"P": [[10.359, 13.67, 12.051], [5.242, 3.806, 6.431], [3.489, 1.367, 3.779], [2.848, 2.404, 0.534], [9.005, 9.453, 14.538], [8.295, 7.694, 13.395], [11.828, 10.663, 12.6], [2.391, 2.926, 4.916], [9.452, 0.629, 0.055], [5.243, 2.467, 2.834], [10.665, 0.675, 13.096], [8.758, 10.887, 12.885], [10.439, 12.128, 13.658], [3.346, 2.735, 6.893]], "Se": [[8.778, 2.77, 0.097], [2.603, 3.895, 13.807], [5.144, 1.798, 0.65], [7.799, 11.046, 2.903], [4.748, 0.174, 5.284], [12.7, 0.686, 14.034], [5.184, 4.616, 2.946], [7.145, 1.684, 3.658], [10.102, 9.91, 11.246], [8.134, 14.006, 11.837], [6.314, 8.428, 12.623]], "Te": [[14.249, 0.552, 2.897], [8.686, 4.623, 3.768], [10.584, 3.283, 7.772], [1.779, 13.859, 1.673], [0.013, 3.063, 1.845], [12.052, 5.886, 6.66], [4.646, 11.703, 3.594], [4.33, 12.18, 12.527], [3.923, 6.018, 0.311], [11.305, 7.287, 9.189], [7.577, 13.807, 2.91], [0.785, 10.583, 6.619], [5.868, 10.816, 9.783], [3.442, 9.505, 6.344], [4.551, 6.221, 6.643], [12.728, 4.385, 4.07], [5.307, 10.216, 14.381], [7.342, 8.871, 8.43], [6.262, 13.541, 8.317], [0.715, 12.446, 4.441], [10.279, 10.497, 2.7], [5.806, 7.838, 1.748], [3.298, 9.208, 3.432], [0.216, 1.691, 5.484], [11.722, 10.517, 7.416], [9.578, 7.23, 3.09], [0.01, 11.967, 13.702], [3.443, 14.552, 9.806], [10.539, 3.502, 1.994], [7.286, 2.513, 11.807], [10.24, 7.823, 5.75], [11.557, 9.044, 14.525], [0.572, 9.953, 0.77], [4.896, 5.69, 10.011], [0.912, 6.183, 1.652], [7.806, 6.272, 0.492], [9.142, 5.776, 9.806], [12.486, 14.654, 6.424], [6.184, 4.957, 12.375], [11.039, 1.845, 5.423], [13.416, 12.045, 9.354], [7.367, 9.782, 5.737], [8.227, 12.571, 6.376], [3.368, 9.371, 9.356], [1.387, 0.197, 7.835], [9.478, 1.04, 9.09], [7.439, 1.094, 7.242], [2.96, 1.989, 11.282], [2.027, 4.406, 8.166], [12.952, 13.568, 0.767], [14.08, 9.662, 10.682], [6.102, 3.393, 8.766], [14.106, 3.22, 12.443], [1.905, 10.955, 11.74], [13.707, 11.096, 2.601], [12.855, 4.436, 14.649], [0.592, 6.422, 5.961], [9.635, 11.828, 8.632], [1.846, 0.403, 14.245], [2.539, 6.193, 3.997], [3.004, 13.407, 6.201], [14.756, 2.491, 9.24], [12.9, 0.502, 10.097], [7.299, 6.68, 6.127], [0.581, 8.159, 8.844], [2.787, 7.915, 13.377], [4.332, 12.699, 1.069], [14.895, 13.828, 11.19], [10.427, 14.214, 2.56], [14.278, 8.649, 4.726], [11.282, 12.468, 4.641], [13.225, 6.804, 2.656], [7.579, 13.959, 14.471], [11.133, 6.04, 13.094], [10.366, 3.891, 11.435], [14.862, 5.532, 11.066], [5.129, 0.884, 12.605], [0.101, 7.277, 13.212]]}}, "structure_relaxed_by_dft": {"cubic_cell_side_angstrom": 15.108, "positions_angstrom": {"P": [[10.35, 13.738, 12.224], [5.459, 3.98, 6.613], [3.479, 1.546, 3.902], [2.809, 2.491, 0.521], [9.408, 9.444, 14.908], [8.554, 7.704, 13.79], [11.921, 10.902, 12.759], [2.588, 3.122, 5.162], [9.514, 0.538, 0.055], [5.253, 2.541, 2.906], [10.598, 0.576, 13.201], [8.894, 10.976, 13.386], [10.615, 12.305, 13.942], [3.606, 2.902, 7.117]], "Se": [[8.857, 2.698, 0.117], [2.596, 3.986, 13.994], [5.052, 1.806, 0.744], [7.596, 11.126, 2.845], [4.776, 0.177, 5.176], [12.775, 0.539, 13.807], [5.263, 4.696, 2.987], [7.181, 1.69, 3.622], [10.089, 10.099, 11.585], [8.11, 13.974, 12.039], [6.725, 8.558, 12.818]], "Te": [[14.443, 0.571, 2.984], [9.082, 4.441, 3.818], [10.692, 3.041, 7.855], [1.904, 14.144, 1.734], [0.206, 3.208, 2.162], [12.107, 5.892, 6.654], [4.519, 11.915, 3.502], [4.608, 12.152, 12.535], [3.923, 6.239, 0.32], [12.096, 6.693, 9.28], [7.456, 14.027, 2.915], [0.763, 10.645, 6.654], [5.623, 10.82, 10.158], [3.497, 9.705, 6.455], [4.693, 6.41, 6.755], [13.156, 4.306, 3.72], [5.378, 10.192, 14.531], [7.756, 8.976, 8.336], [6.228, 13.638, 8.456], [0.495, 12.658, 4.548], [10.078, 10.573, 2.513], [5.715, 7.974, 1.956], [3.311, 9.293, 3.468], [0.551, 1.778, 5.739], [11.607, 10.469, 7.762], [9.577, 7.115, 3.038], [0.05, 12.344, 13.825], [3.756, 0.06, 9.998], [10.741, 3.406, 1.844], [7.259, 2.508, 12.098], [10.398, 7.932, 5.679], [11.923, 9.18, 14.624], [0.481, 10.457, 0.802], [5.414, 6.002, 9.992], [1.086, 6.296, 1.663], [7.75, 6.291, 0.601], [9.518, 5.826, 9.851], [13.161, 14.681, 7.145], [6.174, 5.011, 12.531], [11.485, 1.425, 5.762], [13.386, 12.144, 9.226], [7.52, 9.927, 5.62], [8.218, 12.724, 6.362], [3.371, 9.362, 9.455], [1.57, 0.113, 8.017], [9.444, 0.999, 9.286], [7.301, 0.961, 7.46], [3.051, 2.432, 11.425], [2.333, 4.638, 8.433], [13.091, 14.126, 0.815], [14.35, 9.876, 10.746], [6.383, 3.542, 8.935], [14.401, 3.241, 12.474], [1.688, 11.112, 11.795], [13.695, 11.4, 2.668], [13.016, 4.309, 14.668], [0.473, 6.537, 5.931], [9.423, 11.872, 8.738], [1.702, 0.51, 14.519], [2.638, 6.323, 4.141], [3.05, 13.554, 6.147], [0.366, 2.866, 9.337], [12.974, 0.787, 9.758], [7.538, 6.924, 6.356], [0.215, 8.26, 8.663], [2.763, 8.328, 13.799], [4.282, 12.787, 0.874], [14.971, 14.336, 10.861], [10.233, 14.283, 2.602], [14.461, 8.721, 4.625], [10.94, 12.333, 4.623], [13.447, 6.83, 2.536], [7.582, 14.107, 14.693], [11.264, 5.93, 13.315], [10.246, 3.872, 11.667], [0.187, 5.66, 11.397], [5.008, 0.925, 12.74], [0.108, 7.423, 13.528]]}}, "run_times": ["melt and quench on a learned NEP in LAMMPS, and an anneal on PET-MAD-S 1.6, 6 runs (97 to 103 atoms): 612 to 913 s each on 4 vCPUs (Intel Xeon).", "r²SCAN+rVV10 relaxation in VASP, 6 runs (97 to 103 atoms): 1,241 to 5,869 s each on 16 vCPUs (AMD EPYC, Intel Xeon).", "a step, with no result, 4 runs: 120 to 146 s each on 16 vCPUs (AMD EPYC).", "r²SCAN+rVV10 elastic constants in VASP, 6 runs (97 to 103 atoms): 1,254 to 2,694 s each on 16 vCPUs (AMD EPYC, Intel Xeon).", "HSE06 levels in VASP, 4 runs (97 to 103 atoms): 192 to 396 s each on 16 vCPUs (AMD EPYC, Intel Xeon).", "r²SCAN optical spectrum in VASP, 4 runs (97 to 103 atoms): 498 to 1,045 s each on 16 vCPUs (AMD EPYC, Intel Xeon)."]}